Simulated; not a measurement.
{"formula": "C5H13NO7", "space_group": "P2_1", "property": "refractive index and optical absorption", "method": {"name": "r²SCAN+rVV10 by independent particles, moved to HSE06's gap, without excitons, local fields, phonons or spin–orbit coupling", "program": "dft", "known_error": "In our tests on three crystals of molecules or rare-gas atoms the refractive index was 6 to 9% too high, partly because their relaxed cells are denser than the measured ones."}, "notes": ["The onsets rest on HSE06's gap, which is too narrow in such crystals, and leave out excitons, which lower a real edge and so take back much of that error, or reverse it. In our two tests, that gap lay 0.3 and 0.4 eV above the measured edge of absorption.", "Coordinates of k are in the reciprocal axes of the conventional cell.", "The remaining notes are on the crystal's structure and ground state.", "In a crystal of molecules, the gap in r²SCAN+rVV10 was typically 35 to 45% narrower than by G₀W₀ in our tests."], "values": {"refractive_index_at_long_wavelengths": 1.55, "electronic_permittivity": 2.41, "refractive_index_at_589_nm": 1.56, "refractive_index_at_589_nm_by_polarisation": {"along b": 1.55, "at 20° from c": 1.56, "at 14° from a": 1.57}, "birefringence_at_long_wavelengths": 0.018, "birefringence_at_589_nm": 0.018, "abbe_number": 68, "onset_of_direct_absorption_at_1_per_μm_eV": 6.47, "onset_above_band_gap_eV": 0.14, "onset_of_direct_absorption_at_10_per_μm_eV": 7.47, "direct_absorption_at_589_nm_per_μm": 0, "efficiency_of_an_ideal_solar_cell_0.5_μm_thick_by_direct_absorption_percent": 0.0}, "structure": {"cell": {"a": 5.113, "b": 10.991, "c": 7.443, "beta": 95.94}, "sites": [["C", "2a", -0.0055, 0, 0.1752], ["C", "2a", 0.0403, 0.6126, 0.3452], ["C", "2a", 0.076, 0.4988, 0.6312], ["C", "2a", 0.0733, 0.1012, 0.4742], ["C", "2a", 0.3837, 0.2463, 0.9809], ["H", "2a", 0.0151, 0.411, 0.5708], ["H", "2a", 0.0843, 0.5248, 0.1251], ["H", "2a", 0.2123, 0.2542, 0.3968], ["H", "2a", 0.2315, 0.7173, 0.9169], ["H", "2a", 0.2803, 0.075, 0.5016], ["H", "2a", 0.2294, 0.3097, 1.0076], ["H", "2a", 0.2939, 0.8622, 0.9811], ["H", "2a", 0.3378, 0.1551, 0.0245], ["H", "2a", 0.3534, 0.7823, 0.4793], ["H", "2a", 0.389, 0.8074, 0.7853], ["H", "2a", 0.4512, 0.5064, 0.737], ["H", "2a", 0.4088, 0.246, 0.8375], ["H", "2a", 0.4672, 0.3986, 0.5018], ["O", "2a", 0.006, 0.5136, 0.2476], ["O", "2a", 0.0454, 0.2093, 0.3734], ["O", "2a", 0.1521, 0.704, 0.2985], ["O", "2a", 0.1852, 0.5322, 0.9454], ["O", "2a", 0.2222, 0.969, 0.1477], ["O", "2a", 0.3486, 0.5179, 0.6198], ["O", "2a", 0.4901, 0.823, 0.56], ["N", "2a", 0.3656, 0.7867, 0.9185]], "relaxed_in": "r²SCAN+rVV10", "starting_structure": "a measured one from the Crystallography Open Database"}, "ground_state": {"method": "r²SCAN+rVV10", "program": "dft", "energy_above_hull_meV_per_atom": 124, "magnetic_order": "none"}, "notes_on_the_results": {"notes": ["Every transition is moved up by 1.32 eV, which makes the least direct gap 6.45 eV, as in HSE06. The band gap in HSE06 is 6.33 eV, and without phonons nothing is absorbed between the two.", "The transition across r²SCAN+rVV10's least direct gap, at the zone-boundary point k = (0, 0, 0.5), is weak: its Kane energy 2|p|²/m is 0.01 eV, as a mean over polarisations. The first transition at that point whose mean Kane energy is 1 eV or more lies 1.75 eV higher.", "Some polarisation reaches 1 per μm at 6.46 eV, and at 6.63 eV all of them do, a spread of 0.17 eV. The first polarisation lies at 3° from c and the last along a, 83° apart.", "Up to 13 eV, the mean ε₂, smoothed by 0.1 eV, has 5 peaks, of which the lowest in energy and the most prominent are 0.30 at 6.7 eV, 1.1 at 7.8 eV, 1.7 at 8.3 eV and 1.8 at 10.7 eV."]}, "run_times": {"this_property": ["HSE06 single point with band energies (52 atoms, 12 k-points, bands at 5 k-points): 43 s on 16 vCPUs (Intel Xeon).", "r²SCAN+rVV10 single point with independent-particle optics (52 atoms, 48 k-points, 24-point k-mesh for the optics, 192 bands, k·p interpolation between the k-points): 47 s on 16 vCPUs (Intel Xeon).", "r²SCAN+rVV10 single point with independent-particle optics (52 atoms, 48 k-points, 1 k-point for the optics, 79 empty bands): 39 s on 16 vCPUs (Intel Xeon).", "Together these used 34 vCPU-minutes."]}}